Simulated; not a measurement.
{"formula": "BaMgIn11", "space_group": "C2/m", "property": "surface energy and work function", "of": {"face": "(0 0 1)", "terminations": ["BaIn2, with 2 In at 1.89 Å beneath it as cut", "2 In, with 2 In at 1.11 Å and MgIn at 2.27 Å beneath it as cut"]}, "method": {"name": "r²SCAN on a slab", "program": "dft", "known_error": "In our r²SCAN tests, work functions were 0.2 eV too low on average and up to 0.7 (37 faces of 16 crystals), and five elements' mean surface energies within 21% of measurement; compounds' are untested."}, "notes": ["The surface stress is rough: in our test on one face of a metal, it went from 0.8 to 1.9 N/m with the mesh and the thickness.", "The cut breaks 18.5 In–In (3.11 to 3.60 Å) and 16.2 Ba–In (3.85 to 4.38 Å) bonds per nm², for the two new faces together.", "The slab's two sides differ, so its energy and stress are their means, and any pair of numbers is in the order of the terminations.", "The slab is bare and stoichiometric. A learned potential (PET-OMat) chose its cut and starting positions, from which r²SCAN relaxed it, with its middle held. A reconstruction may have been missed, and no other thickness was tried."], "caution": "Some of these results are doubtful; see the notes after them.", "structure": {"cell": {"a": 6.058, "b": 14.241, "c": 8.768, "beta": 108.4}, "sites": [["Ba", "2a", 0, 0, 0], ["Mg", "2d", 0, 0.5, 0.5], ["In", "2c", 0, 0, 0.5], ["In", "4e", 0.25, 0.25, 0], ["In", "8j", 0.1147, 0.3904, 0.2275], ["In", "8j", 0.1964, 0.1777, 0.3605]], "relaxed_in": "r²SCAN", "starting_structure": "a calculated one from the Alexandria database", "slab": {"atoms": 26, "thickness_A": 16.6, "surface_cell": {"a": 6.06, "b": 7.74, "gamma": 113.0}}}, "values": {"mean_surface_energy_J_per_m2": 0.38, "work_function_eV": [3.03, 4.13], "mean_tensile_surface_stress_averaged_over_directions_N_per_m": 0.4, "outer_atoms_move_out_from_slab_middle_A": [{"Ba": -0.48, "In": -0.11}, {"In": -0.09}]}, "ground_state": {"method": "r²SCAN", "program": "dft", "energy_above_hull_meV_per_atom": 53, "magnetic_order": "none"}, "notes_on_the_results": {"notes": ["The atoms of so soft a crystal can stay where the learned potential left them, with forces under the limit, so the outer atoms' moves are unsure.", "Another cut of this face gives 0.41 J/m²."]}, "run_times": {"this_property": ["The learned potential PET-OMat, first guess at the structure, which DFT may not use (13 atoms): 9 s on 4 vCPUs (AMD EPYC).", "The learned potential PET-OMat, screening and relaxations of candidate slabs, 3 runs (at most 112 atoms): from 56 s (1 face) to 5.8 min (13 faces) on 16 vCPUs (AMD EPYC), summing to 7.8 min.", "r²SCAN relaxation in a fixed cell, 6 runs (cell with vacuum): from 62 s (26 atoms, 36 k-points, 6 steps) to 11 min (78 atoms, 12 k-points, 8 steps) on 16 vCPUs, summing to 24 min.", "r²SCAN single point, 12 runs: from 37 s (13 atoms, 648 k-points) to 6.0 min (78 atoms, 25 k-points, cell with vacuum) on 16 vCPUs, summing to 28 min.", "Together these used 16 vCPU-hours.", "These runs were for 6 cuts of its faces together."]}}